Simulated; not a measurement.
{"formula": "Na3Y2USe6", "space_group": "C2/m", "property": "band gap", "method": {"name": "HSE06, without phonons or spin–orbit coupling", "program": "dft", "known_error": "We have no test on such magnets, and in our tests on four magnetic dioxides of actinides HSE06 missed the measured gap by 0.3 eV on average."}, "notes": ["The least direct gap is taken within one spin.", "HSE06's band edges were sought on its k-mesh, at points where the ground state's bands lie at or near their edges, and where its own levels pointed to a narrower gap. So a place that symmetry doesn't fix is usually taken from those bands, and is only rough.", "HSE06 with spin–orbit coupling isn't set up here for magnets.", "Spin–orbit coupling, which is left out, splits a partly filled f shell, and may change this gap markedly.", "Coordinates of k are in the reciprocal axes of the conventional cell.", "The remaining notes are on the crystal's structure and ground state.", "A partly filled 5f shell has several states in r²SCAN, and a calculation can end in one that is up to 0.1 eV per atom above the lowest, with another gap and another ranking of the magnetic orders.", "The ground state's moments on uranium are the spins alone, without the orbital moments that spin–orbit coupling brings. The real moments on uranium, and their order, may be quite different, or they may vanish.", "r²SCAN puts the filled 5f levels of uranium too high and the empty ones too low, so the real gap may be much wider than r²SCAN's.", "The ground state's two gaps alone don't show whether spin–orbit coupling has inverted the bands.", "r²SCAN+rVV10 can choose the wrong magnetic order, or give one to a crystal that really has none."], "caution": "The crystal's structure or ground state is in some doubt; see the notes after the results.", "values": {"band_gap_eV": 1.09, "gap_type": "indirect", "valence_top_at": "near k = (0.67, 0.02, −0.18)", "conduction_bottom_at": "zone-boundary point k = (0.5, 0.5, −0.5)", "least_direct_gap_eV": 1.16, "least_direct_gap_at": "zone-boundary point k = (0, 1, 0)", "band_gap_with_spin_orbit_eV": null}, "structure": {"cell": {"a": 7.201, "b": 12.476, "c": 7.284, "beta": 109.26}, "sites": [["Na", "2a", 0, 0, 0], ["Na", "4g", 0, 0.3343, 0], ["Y", "4h", 0, 0.1668, 0.5], ["U", "2d", 0, 0.5, 0.5], ["Se", "4i", 0.238, 0, 0.7359], ["Se", "8j", 0.2489, 0.3297, 0.7354]], "relaxed_in": "r²SCAN+rVV10", "starting_structure": "a calculated one from the Alexandria database"}, "ground_state": {"method": "r²SCAN+rVV10", "program": "dft", "energy_above_hull_meV_per_atom": 6, "band_gap_eV": 0.24, "band_gap_with_spin_orbit_eV": 0.09, "magnetic_order": "ferromagnetic", "kind_of_order_is_decided_in_this_method": false}, "notes_on_the_results": {"notes": ["Both edges belong to the majority spin.", "The remaining notes are on the crystal's structure and ground state.", "The magnetic order is undecided, since the lowest states are too close to rank with confidence.", "The gap depends on the order: in r²SCAN+rVV10 and on the same k-points, another state, with opposed spins and no net moment, has a gap that is 0.07 eV wider."]}, "run_times": {"this_property": ["HSE06 single point with band energies, 2 runs (12 atoms, 3×3×3 k-mesh, bands at 6 k-points, spin-polarised): 6.0 to 12 min each on 16 vCPUs (Intel Xeon).", "PBEsol+U single point, 2 runs (12 atoms, 8 k-points, spin-polarised): 19 s to 2.7 min each on 4 vCPUs (Intel Xeon).", "PBEsol+U search for the lowest filling of the orbitals (12 atoms, 8 k-points, spin-polarised, light settings): 2.1 min on 4 vCPUs (Intel Xeon).", "Together these used 5.2 vCPU-hours."]}}